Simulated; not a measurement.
{"material": "amorphous Nb₀.₉Al₀.₁O₂.₄ on GaN", "family": "amorphous insulators on GaN and silicon carbide", "design": {"channel": "GaN", "host": "Nb", "guest": "Al", "share": 0.1, "nitrogen": 0}, "what": "one periodic stack of amorphous Nb₀.₉Al₀.₁O₂.₄ and GaN(0001), with two interfaces", "formula": "Al3Ga120Nb27H18N120O81", "method": "Quenched from the melt with the learned potential PET-MAD, and partly relaxed in r²SCAN with the channel's inner planes held. The barriers use this stack's line-up, HSE06 edges for the channel, and dielectric-dependent PBE0 edges for the vibrating glass. The channel is two mirrored halves, whose backs are capped with hydrogen and face each other across a gap.", "check_against_measurements": {"summary": "Barriers for holes were compared with 18 photoemission values from three groups, mostly of simple oxides on GaN. A change of insulator within one group's values was 0.63 eV off, against 1.03 eV for predicting no change, but among the metal oxides alone it was hardly better than predicting no change. Barriers for electrons failed the same check (1.6 eV off, no better than no change), and oxynitrides, the interface's own dipole and the other properties are unchecked.", "properties": {"barrier for holes": {"bar": "missed, with an error in a change of 0.63 eV, where 0.5 was allowed and predicting no change gives 1.03", "least_change_taken_as_resolved": "0.65 eV"}}, "failed": {"barrier for electrons": "an error in a change of 1.63 eV, against a bar of 0.50 and 1.60 for predicting no change"}}, "known_limit": "Against 12 measured cases on GaN and SiC, ten of this method's conduction edges were within about 0.8 eV, as often high as low. MgO's was about 3 eV too low, and that of an oxide of Al and Ti 1.5 eV too high. So a change in the barrier for electrons between insulators was no better than predicting none.", "caveats": ["By our own rule, a cell is partly crystallised if its cations' strongest Bragg peak is over half a perfect crystal's. Glassy ones have 0.15 to 0.4 of it, and some lie between.", "The hybrid's gaps of these glasses can miss those of real films by about 2 eV either way. Silica's is 9.9 eV against a measured 8.9 (Afanas'ev and Stesmans, 2000), and MgO's barriers on GaN are 2.3 eV for holes and 0.1 for electrons, against a measured 1.2 and 2.8 (Supardan and colleagues, 2019)."], "quench_ps": 13.8, "partly_crystallised": false, "strongest_bragg_peak_of_the_cations": 0.276, "barriers_ev": {"electrons": 0.613, "holes": 1.583}, "r2scan_gap_at_one_k_point_ev": 2.364, "largest_force_left_ev_angstrom": 0.091, "structure_from_learned_potential": {"lattice_angstrom": [[9.567, 5.524, 0.0], [-9.567, 5.524, 0.0], [0.0, 0.0, 50.016]], "sites_fractional": [["Ga", 0.0015, 0.5003, 0.5603], ["Ga", 0.1656, 0.833, 0.5615], ["Ga", 0.9994, 0.0003, 0.56], ["Ga", 0.1653, 0.3315, 0.5615], ["Ga", 0.3327, 0.6674, 0.5611], ["Ga", 0.3326, 0.1672, 0.5608], ["Ga", 0.5014, 0.5034, 0.5614], ["Ga", 0.6674, 0.836, 0.5607], ["Ga", 0.4993, 0.9998, 0.5604], ["Ga", 0.6663, 0.3346, 0.5596], ["Ga", 0.8335, 0.6669, 0.5605], ["Ga", 0.8323, 0.1665, 0.56], ["N", 0.1688, 0.6681, 0.548], ["N", 0.3323, 0.9999, 0.5489], ["N", 0.167, 0.1672, 0.5474], ["N", 0.3321, 0.4996, 0.549], ["N", 0.4991, 0.8328, 0.5479], ["N", 0.4982, 0.3356, 0.5486], ["N", 0.6682, 0.6691, 0.5483], ["N", 0.8327, 0.9999, 0.5478], ["N", 0.6654, 0.1675, 0.5477], ["N", 0.8337, 0.5001, 0.5477], ["N", 0.9999, 0.8337, 0.548], ["N", 0.9999, 0.3328, 0.5485], ["Ga", 0.1674, 0.6672, 0.5091], ["Ga", 0.3329, 0.9997, 0.5094], ["Ga", 0.1668, 0.1669, 0.5089], ["Ga", 0.333, 0.4998, 0.5095], ["Ga", 0.4998, 0.833, 0.509], ["Ga", 0.4993, 0.3337, 0.5092], ["Ga", 0.6671, 0.6671, 0.5092], ["Ga", 0.8333, 0.9997, 0.5089], ["Ga", 0.6665, 0.1667, 0.5088], ["Ga", 0.8336, 0.5002, 0.5088], ["Ga", 0.0002, 0.8334, 0.5091], ["Ga", 0.0003, 0.3333, 0.5092], ["N", 0.0, 0.5, 0.4962], ["N", 0.1667, 0.8333, 0.4962], ["N", 0.0, 0.0, 0.4962], ["N", 0.1667, 0.3333, 0.4962], ["N", 0.3333, 0.6667, 0.4962], ["N", 0.3333, 0.1667, 0.4962], ["N", 0.5, 0.5, 0.4962], ["N", 0.6667, 0.8333, 0.4962], ["N", 0.5, 0.0, 0.4962], ["N", 0.6667, 0.3333, 0.4962], ["N", 0.8333, 0.6667, 0.4962], ["N", 0.8333, 0.1667, 0.4962], ["Ga", 0.0, 0.5, 0.4571], ["Ga", 0.1667, 0.8333, 0.4571], ["Ga", 0.0, 0.0, 0.4571], ["Ga", 0.1667, 0.3333, 0.4571], ["Ga", 0.3333, 0.6667, 0.4571], ["Ga", 0.3333, 0.1667, 0.4571], ["Ga", 0.5, 0.5, 0.4571], ["Ga", 0.6667, 0.8333, 0.4571], ["Ga", 0.5, 0.0, 0.4571], ["Ga", 0.6667, 0.3333, 0.4571], ["Ga", 0.8333, 0.6667, 0.4571], ["Ga", 0.8333, 0.1667, 0.4571], ["N", 0.1667, 0.6667, 0.4443], ["N", 0.3333, 1.0, 0.4443], ["N", 0.1667, 0.1667, 0.4443], ["N", 0.3333, 0.5, 0.4443], ["N", 0.5, 0.8333, 0.4443], ["N", 0.5, 0.3333, 0.4443], ["N", 0.6667, 0.6667, 0.4443], ["N", 0.8333, 1.0, 0.4443], ["N", 0.6667, 0.1667, 0.4443], ["N", 0.8333, 0.5, 0.4443], ["N", 0.0, 0.8333, 0.4443], ["N", 1.0, 0.3333, 0.4443], ["Ga", 0.1667, 0.6667, 0.4052], ["Ga", 0.3333, 1.0, 0.4052], ["Ga", 0.1667, 0.1667, 0.4052], ["Ga", 0.3333, 0.5, 0.4052], ["Ga", 0.5, 0.8333, 0.4052], ["Ga", 0.5, 0.3333, 0.4052], ["Ga", 0.6667, 0.6667, 0.4052], ["Ga", 0.8333, 1.0, 0.4052], ["Ga", 0.6667, 0.1667, 0.4052], ["Ga", 0.8333, 0.5, 0.4052], ["Ga", 0.0, 0.8333, 0.4052], ["Ga", 1.0, 0.3333, 0.4052], ["N", 0.0, 0.5, 0.3924], ["N", 0.1667, 0.8333, 0.3924], ["N", 0.0, 0.0, 0.3924], ["N", 0.1667, 0.3333, 0.3924], ["N", 0.3333, 0.6667, 0.3924], ["N", 0.3333, 0.1667, 0.3924], ["N", 0.5, 0.5, 0.3924], ["N", 0.6667, 0.8333, 0.3924], ["N", 0.5, 0.0, 0.3924], ["N", 0.6667, 0.3333, 0.3924], ["N", 0.8333, 0.6667, 0.3924], ["N", 0.8333, 0.1667, 0.3924], ["Ga", 0.0, 0.5, 0.3533], ["Ga", 0.1667, 0.8333, 0.3533], ["Ga", 0.0, 0.0, 0.3533], ["Ga", 0.1667, 0.3333, 0.3533], ["Ga", 0.3333, 0.6667, 0.3533], ["Ga", 0.3333, 0.1667, 0.3533], ["Ga", 0.5, 0.5, 0.3533], ["Ga", 0.6667, 0.8333, 0.3533], ["Ga", 0.5, 0.0, 0.3533], ["Ga", 0.6667, 0.3333, 0.3533], ["Ga", 0.8333, 0.6667, 0.3533], ["Ga", 0.8333, 0.1667, 0.3533], ["N", 0.1667, 0.6667, 0.3405], ["N", 0.3333, 1.0, 0.3405], ["N", 0.1667, 0.1667, 0.3405], ["N", 0.3333, 0.5, 0.3405], ["N", 0.5, 0.8333, 0.3405], ["N", 0.5, 0.3333, 0.3405], ["N", 0.6667, 0.6667, 0.3405], ["N", 0.8333, 1.0, 0.3405], ["N", 0.6667, 0.1667, 0.3405], ["N", 0.8333, 0.5, 0.3405], ["N", 0.0, 0.8333, 0.3405], ["N", 1.0, 0.3333, 0.3405], ["H", 0.3333, 1.0, 0.3201], ["H", 0.1667, 0.1667, 0.3201], ["H", 0.3333, 0.5, 0.3201], ["H", 0.5, 0.8333, 0.3201], ["H", 0.6667, 0.6667, 0.3201], ["H", 0.6667, 0.1667, 0.3201], ["H", 0.8333, 0.5, 0.3201], ["H", 0.0, 0.8333, 0.3201], ["H", 1.0, 0.3333, 0.3201], ["Ga", 0.9946, 0.5, 0.9999], ["Ga", 0.1718, 0.8369, 0.9988], ["Ga", 0.9989, 0.0036, 0.9996], ["Ga", 0.1602, 0.3319, 0.0004], ["Ga", 0.3253, 0.66, 0.0003], ["Ga", 0.3311, 0.1679, 0.0012], ["Ga", 0.4991, 0.5008, 0.9999], ["Ga", 0.6634, 0.8336, 0.9993], ["Ga", 0.5011, 0.004, 0.0015], ["Ga", 0.6659, 0.3349, 0.0007], ["Ga", 0.8326, 0.6693, 0.0008], ["Ga", 0.8326, 0.1693, 0.0006], ["N", 0.1636, 0.6686, 0.0131], ["N", 0.3344, 0.0025, 0.0134], ["N", 0.164, 0.1682, 0.0134], ["N", 0.3309, 0.4972, 0.0124], ["N", 0.4942, 0.8303, 0.0122], ["N", 0.498, 0.3339, 0.013], ["N", 0.6645, 0.6697, 0.0129], ["N", 0.8305, 0.9989, 0.0127], ["N", 0.6677, 0.1706, 0.0136], ["N", 0.8305, 0.5023, 0.0135], ["N", 0.0032, 0.8373, 0.0114], ["N", 0.9963, 0.3339, 0.0139], ["Ga", 0.166, 0.6671, 0.0516], ["Ga", 0.3332, 0.9999, 0.052], ["Ga", 0.1661, 0.167, 0.052], ["Ga", 0.3331, 0.4995, 0.0516], ["Ga", 0.4993, 0.8324, 0.0515], ["Ga", 0.4999, 0.3335, 0.0519], ["Ga", 0.6664, 0.6673, 0.0517], ["Ga", 0.8331, 0.9997, 0.0516], ["Ga", 0.6675, 0.1677, 0.0522], ["Ga", 0.8335, 0.5002, 0.052], ["Ga", 0.0011, 0.8342, 0.0512], ["Ga", 0.9995, 0.3336, 0.0521], ["N", 0.0, 0.5, 0.0647], ["N", 0.1667, 0.8333, 0.0647], ["N", 0.0, 0.0, 0.0647], ["N", 0.1667, 0.3333, 0.0647], ["N", 0.3333, 0.6667, 0.0647], ["N", 0.3333, 0.1667, 0.0647], ["N", 0.5, 0.5, 0.0647], ["N", 0.6667, 0.8333, 0.0647], ["N", 0.5, 0.0, 0.0647], ["N", 0.6667, 0.3333, 0.0647], ["N", 0.8333, 0.6667, 0.0647], ["N", 0.8333, 0.1667, 0.0647], ["Ga", 0.0, 0.5, 0.1039], ["Ga", 0.1667, 0.8333, 0.1039], ["Ga", 0.0, 0.0, 0.1039], ["Ga", 0.1667, 0.3333, 0.1039], ["Ga", 0.3333, 0.6667, 0.1039], ["Ga", 0.3333, 0.1667, 0.1039], ["Ga", 0.5, 0.5, 0.1039], ["Ga", 0.6667, 0.8333, 0.1039], ["Ga", 0.5, 0.0, 0.1039], ["Ga", 0.6667, 0.3333, 0.1039], ["Ga", 0.8333, 0.6667, 0.1039], ["Ga", 0.8333, 0.1667, 0.1039], ["N", 0.1667, 0.6667, 0.1167], ["N", 0.3333, 1.0, 0.1167], ["N", 0.1667, 0.1667, 0.1167], ["N", 0.3333, 0.5, 0.1167], ["N", 0.5, 0.8333, 0.1167], ["N", 0.5, 0.3333, 0.1167], ["N", 0.6667, 0.6667, 0.1167], ["N", 0.8333, 1.0, 0.1167], ["N", 0.6667, 0.1667, 0.1167], ["N", 0.8333, 0.5, 0.1167], ["N", 0.0, 0.8333, 0.1167], ["N", 1.0, 0.3333, 0.1167], ["Ga", 0.1667, 0.6667, 0.1558], ["Ga", 0.3333, 1.0, 0.1558], ["Ga", 0.1667, 0.1667, 0.1558], ["Ga", 0.3333, 0.5, 0.1558], ["Ga", 0.5, 0.8333, 0.1558], ["Ga", 0.5, 0.3333, 0.1558], ["Ga", 0.6667, 0.6667, 0.1558], ["Ga", 0.8333, 1.0, 0.1558], ["Ga", 0.6667, 0.1667, 0.1558], ["Ga", 0.8333, 0.5, 0.1558], ["Ga", 0.0, 0.8333, 0.1558], ["Ga", 1.0, 0.3333, 0.1558], ["N", 0.0, 0.5, 0.1686], ["N", 0.1667, 0.8333, 0.1686], ["N", 0.0, 0.0, 0.1686], ["N", 0.1667, 0.3333, 0.1686], ["N", 0.3333, 0.6667, 0.1686], ["N", 0.3333, 0.1667, 0.1686], ["N", 0.5, 0.5, 0.1686], ["N", 0.6667, 0.8333, 0.1686], ["N", 0.5, 0.0, 0.1686], ["N", 0.6667, 0.3333, 0.1686], ["N", 0.8333, 0.6667, 0.1686], ["N", 0.8333, 0.1667, 0.1686], ["Ga", 0.0, 0.5, 0.2077], ["Ga", 0.1667, 0.8333, 0.2077], ["Ga", 0.0, 0.0, 0.2077], ["Ga", 0.1667, 0.3333, 0.2077], ["Ga", 0.3333, 0.6667, 0.2077], ["Ga", 0.3333, 0.1667, 0.2077], ["Ga", 0.5, 0.5, 0.2077], ["Ga", 0.6667, 0.8333, 0.2077], ["Ga", 0.5, 0.0, 0.2077], ["Ga", 0.6667, 0.3333, 0.2077], ["Ga", 0.8333, 0.6667, 0.2077], ["Ga", 0.8333, 0.1667, 0.2077], ["N", 0.1667, 0.6667, 0.2205], ["N", 0.3333, 1.0, 0.2205], ["N", 0.1667, 0.1667, 0.2205], ["N", 0.3333, 0.5, 0.2205], ["N", 0.5, 0.8333, 0.2205], ["N", 0.5, 0.3333, 0.2205], ["N", 0.6667, 0.6667, 0.2205], ["N", 0.8333, 1.0, 0.2205], ["N", 0.6667, 0.1667, 0.2205], ["N", 0.8333, 0.5, 0.2205], ["N", 0.0, 0.8333, 0.2205], ["N", 1.0, 0.3333, 0.2205], ["H", 0.3333, 1.0, 0.2409], ["H", 0.1667, 0.1667, 0.2409], ["H", 0.3333, 0.5, 0.2409], ["H", 0.5, 0.8333, 0.2409], ["H", 0.6667, 0.6667, 0.2409], ["H", 0.6667, 0.1667, 0.2409], ["H", 0.8333, 0.5, 0.2409], ["H", 0.0, 0.8333, 0.2409], ["H", 1.0, 0.3333, 0.2409], ["O", 0.6562, 0.9426, 0.7029], ["Nb", 0.937, 0.5196, 0.842], ["O", 0.4438, 0.5727, 0.651], ["O", 0.4511, 0.7596, 0.8489], ["O", 0.0086, 0.8925, 0.7542], ["O", 0.84, 0.5464, 0.9194], ["O", 0.046, 0.8545, 0.9205], ["O", 0.8187, 0.0711, 0.6485], ["O", 0.7081, 0.1356, 0.7581], ["O", 0.0634, 0.3574, 0.9186], ["O", 0.7707, 0.114, 0.8093], ["Nb", 0.3776, 0.9708, 0.7661], ["O", 0.1381, 0.8031, 0.5978], ["O", 0.0147, 0.0329, 0.9626], ["O", 0.0239, 0.7344, 0.6509], ["Nb", 0.4095, 0.4024, 0.666], ["O", 0.0887, 0.4967, 0.8497], ["O", 0.0626, 0.8844, 0.7018], ["O", 0.5043, 0.0603, 0.793], ["Nb", 0.619, 0.7688, 0.8488], ["O", 0.7971, 0.6595, 0.7772], ["O", 0.465, 0.9012, 0.7451], ["O", 0.7897, 0.7854, 0.6597], ["Nb", 0.6747, 0.5061, 0.9463], ["O", 0.0072, 0.9013, 0.8102], ["O", 0.3129, 0.1611, 0.5982], ["Nb", 0.4993, 0.6786, 0.6172], ["Nb", 0.7735, 0.1346, 0.8468], ["O", 0.5877, 0.4811, 0.9097], ["O", 0.1543, 0.6503, 0.9232], ["Nb", 0.6628, 0.0282, 0.6188], ["O", 0.6504, 0.8149, 0.7589], ["Nb", 0.6539, 0.9965, 0.9426], ["Nb", 0.9928, 0.1657, 0.9389], ["O", 0.6506, 0.3375, 0.5961], ["Nb", 0.0094, 0.6811, 0.909], ["O", 0.2519, 0.2825, 0.6487], ["O", 0.1316, 0.1439, 0.9196], ["O", 0.4434, 0.8331, 0.9265], ["Nb", 0.4143, 0.7504, 0.8899], ["O", 0.2812, 0.6303, 0.9638], ["Nb", 0.0044, 0.7886, 0.7869], ["O", 0.6628, 0.3553, 0.9638], ["Nb", 0.9898, 0.8673, 0.6672], ["O", 0.0074, 0.6645, 0.8722], ["O", 0.1952, 0.3006, 0.8672], ["Nb", 0.6435, 0.4487, 0.7714], ["O", 0.6556, 0.8564, 0.9623], ["O", 0.0127, 0.0167, 0.5966], ["O", 0.8461, 0.658, 0.5975], ["Al", 0.6621, 0.7072, 0.7824], ["O", 0.3533, 0.67, 0.5989], ["O", 0.5616, 0.3723, 0.7381], ["O", 0.366, 0.8944, 0.8797], ["O", 0.578, 0.3122, 0.7974], ["Nb", 0.7038, 0.2286, 0.7912], ["Nb", 0.5899, 0.4395, 0.8743], ["O", 0.7583, 0.9612, 0.8554], ["O", 0.6079, 0.1039, 0.9122], ["Nb", 0.675, 0.3407, 0.6321], ["O", 0.9887, 0.492, 0.9643], ["O", 0.7583, 0.4664, 0.8634], ["O", 0.5414, 0.0292, 0.9655], ["O", 0.9159, 0.9862, 0.6908], ["O", 0.162, 0.3063, 0.5982], ["O", 0.0115, 0.5159, 0.5968], ["Nb", 0.4763, 0.0836, 0.8884], ["O", 0.8298, 0.0554, 0.92], ["O", 0.3618, 0.1026, 0.7458], ["O", 0.5725, 0.5734, 0.8546], ["Nb", 0.382, 0.2543, 0.7205], ["O", 0.9154, 0.2539, 0.87], ["O", 0.577, 0.8511, 0.6443], ["O", 0.2002, 0.8369, 0.7796], ["O", 0.5872, 0.769, 0.8906], ["Al", 0.1199, 0.481, 0.9478], ["O", 0.096, 0.0187, 0.6467], ["O", 0.8515, 0.4706, 0.6391], ["O", 0.6706, 0.7729, 0.8138], ["Nb", 0.1143, 0.3865, 0.8789], ["O", 0.8759, 0.0389, 0.7387], ["Nb", 0.1926, 0.0345, 0.9379], ["O", 0.5669, 0.4009, 0.6516], ["O", 0.6053, 0.1121, 0.8574], ["O", 0.1235, 0.3312, 0.9642], ["O", 0.3349, 0.0621, 0.9147], ["O", 0.7953, 0.397, 0.7716], ["Nb", 0.6767, 0.9705, 0.7408], ["O", 0.3871, 0.4187, 0.7031], ["O", 0.6383, 0.1606, 0.641], ["O", 0.5357, 0.5313, 0.7798], ["Nb", 0.1635, 0.1567, 0.6153], ["O", 0.8065, 0.142, 0.5965], ["O", 0.4064, 0.2057, 0.6886], ["Nb", 0.9894, 0.651, 0.6149], ["O", 0.5241, 0.5062, 0.9635], ["O", 0.8161, 0.3391, 0.8257], ["Al", 0.2878, 0.7713, 0.9457], ["O", 0.8266, 0.1456, 0.9637], ["O", 0.6527, 0.8429, 0.5982], ["Nb", 0.7396, 0.9235, 0.6704], ["O", 0.3025, 0.1486, 0.9651], ["O", 0.2176, 0.8643, 0.962], ["O", 0.4698, 0.2458, 0.8734], ["O", 0.9759, 0.6333, 0.8133], ["O", 0.5143, 0.9957, 0.5971], ["O", 0.811, 0.6614, 0.9643], ["Nb", 0.015, 0.0019, 0.7254], ["O", 0.1793, 0.1722, 0.7266], ["O", 0.2879, 0.5639, 0.8905], ["O", 0.5212, 0.5487, 0.5979]]}, "structure_after_r2scan": {"lattice_angstrom": [[9.567, 5.524, 0.0], [-9.567, 5.524, 0.0], [0.0, 0.0, 50.016]], "sites_fractional": [["Ga", 0.0026, 0.5, 0.5603], ["Ga", 0.1667, 0.8322, 0.5615], ["Ga", 0.0008, 0.0003, 0.5602], ["Ga", 0.1665, 0.3312, 0.5614], ["Ga", 0.3343, 0.667, 0.5613], ["Ga", 0.3336, 0.1668, 0.5608], ["Ga", 0.5027, 0.503, 0.5611], ["Ga", 0.6686, 0.8351, 0.5606], ["Ga", 0.5014, 0.9994, 0.5608], ["Ga", 0.6677, 0.3341, 0.5596], ["Ga", 0.8351, 0.6666, 0.5607], ["Ga", 0.8333, 0.1657, 0.5601], ["N", 0.1703, 0.6676, 0.548], ["N", 0.3341, 0.9997, 0.549], ["N", 0.1682, 0.1668, 0.5473], ["N", 0.3334, 0.4995, 0.5489], ["N", 0.5003, 0.8325, 0.5479], ["N", 0.4996, 0.3351, 0.5485], ["N", 0.6699, 0.6686, 0.5482], ["N", 0.8341, 0.9996, 0.5477], ["N", 0.6666, 0.1669, 0.5477], ["N", 0.835, 0.4999, 0.5477], ["N", 0.0012, 0.8336, 0.5481], ["N", 0.0007, 0.3323, 0.5485], ["Ga", 0.1676, 0.6671, 0.5092], ["Ga", 0.3332, 0.9998, 0.5095], ["Ga", 0.1669, 0.1669, 0.5089], ["Ga", 0.3331, 0.4999, 0.5095], ["Ga", 0.4999, 0.8331, 0.5091], ["Ga", 0.4995, 0.3337, 0.5092], ["Ga", 0.6674, 0.6672, 0.5092], ["Ga", 0.8335, 0.9997, 0.5089], ["Ga", 0.6666, 0.1665, 0.5089], ["Ga", 0.8338, 0.5003, 0.5089], ["Ga", 0.0003, 0.8335, 0.5092], ["Ga", 0.0004, 0.3332, 0.5092], ["N", 0.0, 0.5, 0.4962], ["N", 0.1667, 0.8333, 0.4962], ["N", 0.0, 0.0, 0.4962], ["N", 0.1667, 0.3333, 0.4962], ["N", 0.3333, 0.6667, 0.4962], ["N", 0.3333, 0.1667, 0.4962], ["N", 0.5, 0.5, 0.4962], ["N", 0.6667, 0.8333, 0.4962], ["N", 0.5, 0.0, 0.4962], ["N", 0.6667, 0.3333, 0.4962], ["N", 0.8333, 0.6667, 0.4962], ["N", 0.8333, 0.1667, 0.4962], ["Ga", 0.0, 0.5, 0.4571], ["Ga", 0.1667, 0.8333, 0.4571], ["Ga", 0.0, 0.0, 0.4571], ["Ga", 0.1667, 0.3333, 0.4571], ["Ga", 0.3333, 0.6667, 0.4571], ["Ga", 0.3333, 0.1667, 0.4571], ["Ga", 0.5, 0.5, 0.4571], ["Ga", 0.6667, 0.8333, 0.4571], ["Ga", 0.5, 0.0, 0.4571], ["Ga", 0.6667, 0.3333, 0.4571], ["Ga", 0.8333, 0.6667, 0.4571], ["Ga", 0.8333, 0.1667, 0.4571], ["N", 0.1667, 0.6667, 0.4443], ["N", 0.3333, 1.0, 0.4443], ["N", 0.1667, 0.1667, 0.4443], ["N", 0.3333, 0.5, 0.4443], ["N", 0.5, 0.8333, 0.4443], ["N", 0.5, 0.3333, 0.4443], ["N", 0.6667, 0.6667, 0.4443], ["N", 0.8333, 1.0, 0.4443], ["N", 0.6667, 0.1667, 0.4443], ["N", 0.8333, 0.5, 0.4443], ["N", 0.0, 0.8333, 0.4443], ["N", 1.0, 0.3333, 0.4443], ["Ga", 0.1667, 0.6667, 0.4052], ["Ga", 0.3333, 1.0, 0.4052], ["Ga", 0.1667, 0.1667, 0.4052], ["Ga", 0.3333, 0.5, 0.4052], ["Ga", 0.5, 0.8333, 0.4052], ["Ga", 0.5, 0.3333, 0.4052], ["Ga", 0.6667, 0.6667, 0.4052], ["Ga", 0.8333, 1.0, 0.4052], ["Ga", 0.6667, 0.1667, 0.4052], ["Ga", 0.8333, 0.5, 0.4052], ["Ga", 0.0, 0.8333, 0.4052], ["Ga", 1.0, 0.3333, 0.4052], ["N", 0.0, 0.5, 0.3924], ["N", 0.1667, 0.8333, 0.3924], ["N", 0.0, 0.0, 0.3924], ["N", 0.1667, 0.3333, 0.3924], ["N", 0.3333, 0.6667, 0.3924], ["N", 0.3333, 0.1667, 0.3924], ["N", 0.5, 0.5, 0.3924], ["N", 0.6667, 0.8333, 0.3924], ["N", 0.5, 0.0, 0.3924], ["N", 0.6667, 0.3333, 0.3924], ["N", 0.8333, 0.6667, 0.3924], ["N", 0.8333, 0.1667, 0.3924], ["Ga", 0.0, 0.5, 0.3533], ["Ga", 0.1667, 0.8333, 0.3533], ["Ga", 0.0, 0.0, 0.3533], ["Ga", 0.1667, 0.3333, 0.3533], ["Ga", 0.3333, 0.6667, 0.3533], ["Ga", 0.3333, 0.1667, 0.3533], ["Ga", 0.5, 0.5, 0.3533], ["Ga", 0.6667, 0.8333, 0.3533], ["Ga", 0.5, 0.0, 0.3533], ["Ga", 0.6667, 0.3333, 0.3533], ["Ga", 0.8333, 0.6667, 0.3533], ["Ga", 0.8333, 0.1667, 0.3533], ["N", 0.1667, 0.6667, 0.3405], ["N", 0.3333, 1.0, 0.3405], ["N", 0.1667, 0.1667, 0.3405], ["N", 0.3333, 0.5, 0.3405], ["N", 0.5, 0.8333, 0.3405], ["N", 0.5, 0.3333, 0.3405], ["N", 0.6667, 0.6667, 0.3405], ["N", 0.8333, 1.0, 0.3405], ["N", 0.6667, 0.1667, 0.3405], ["N", 0.8333, 0.5, 0.3405], ["N", 0.0, 0.8333, 0.3405], ["N", 1.0, 0.3333, 0.3405], ["H", 0.3333, 1.0, 0.3201], ["H", 0.1667, 0.1667, 0.3201], ["H", 0.3333, 0.5, 0.3201], ["H", 0.5, 0.8333, 0.3201], ["H", 0.6667, 0.6667, 0.3201], ["H", 0.6667, 0.1667, 0.3201], ["H", 0.8333, 0.5, 0.3201], ["H", 0.0, 0.8333, 0.3201], ["H", 1.0, 0.3333, 0.3201], ["Ga", 0.9953, 0.4985, 0.9996], ["Ga", 0.1734, 0.8354, 0.9986], ["Ga", 0.9998, 0.0018, 0.9997], ["Ga", 0.1613, 0.3306, 0.0005], ["Ga", 0.326, 0.6585, 0.0003], ["Ga", 0.3321, 0.1667, 0.0011], ["Ga", 0.5005, 0.4998, 0.9998], ["Ga", 0.664, 0.8325, 0.9994], ["Ga", 0.5024, 0.0032, 0.0012], ["Ga", 0.667, 0.3341, 0.0007], ["Ga", 0.8333, 0.668, 0.0005], ["Ga", 0.8338, 0.1679, 0.0006], ["N", 0.1643, 0.6671, 0.0129], ["N", 0.3355, 0.0014, 0.0132], ["N", 0.1652, 0.1669, 0.0132], ["N", 0.3321, 0.4961, 0.0124], ["N", 0.4951, 0.8295, 0.012], ["N", 0.4989, 0.3327, 0.0129], ["N", 0.6657, 0.6689, 0.0128], ["N", 0.8316, 0.9979, 0.0126], ["N", 0.6689, 0.1696, 0.0134], ["N", 0.8316, 0.5014, 0.0134], ["N", 0.0044, 0.8358, 0.0112], ["N", 0.9973, 0.3327, 0.0138], ["Ga", 0.166, 0.6669, 0.0516], ["Ga", 0.3333, 0.9998, 0.052], ["Ga", 0.1663, 0.167, 0.052], ["Ga", 0.3333, 0.4993, 0.0517], ["Ga", 0.4993, 0.8325, 0.0515], ["Ga", 0.5, 0.3334, 0.0519], ["Ga", 0.6666, 0.6672, 0.0517], ["Ga", 0.8332, 0.9996, 0.0517], ["Ga", 0.6675, 0.1676, 0.0522], ["Ga", 0.8336, 0.5002, 0.0519], ["Ga", 0.0012, 0.8338, 0.0512], ["Ga", 0.9995, 0.3335, 0.0521], ["N", 0.0, 0.5, 0.0647], ["N", 0.1667, 0.8333, 0.0647], ["N", 0.0, 0.0, 0.0647], ["N", 0.1667, 0.3333, 0.0647], ["N", 0.3333, 0.6667, 0.0647], ["N", 0.3333, 0.1667, 0.0647], ["N", 0.5, 0.5, 0.0647], ["N", 0.6667, 0.8333, 0.0647], ["N", 0.5, 0.0, 0.0647], ["N", 0.6667, 0.3333, 0.0647], ["N", 0.8333, 0.6667, 0.0647], ["N", 0.8333, 0.1667, 0.0647], ["Ga", 0.0, 0.5, 0.1039], ["Ga", 0.1667, 0.8333, 0.1039], ["Ga", 0.0, 0.0, 0.1039], ["Ga", 0.1667, 0.3333, 0.1039], ["Ga", 0.3333, 0.6667, 0.1039], ["Ga", 0.3333, 0.1667, 0.1039], ["Ga", 0.5, 0.5, 0.1039], ["Ga", 0.6667, 0.8333, 0.1039], ["Ga", 0.5, 0.0, 0.1039], ["Ga", 0.6667, 0.3333, 0.1039], ["Ga", 0.8333, 0.6667, 0.1039], ["Ga", 0.8333, 0.1667, 0.1039], ["N", 0.1667, 0.6667, 0.1167], ["N", 0.3333, 1.0, 0.1167], ["N", 0.1667, 0.1667, 0.1167], ["N", 0.3333, 0.5, 0.1167], ["N", 0.5, 0.8333, 0.1167], ["N", 0.5, 0.3333, 0.1167], ["N", 0.6667, 0.6667, 0.1167], ["N", 0.8333, 1.0, 0.1167], ["N", 0.6667, 0.1667, 0.1167], ["N", 0.8333, 0.5, 0.1167], ["N", 0.0, 0.8333, 0.1167], ["N", 1.0, 0.3333, 0.1167], ["Ga", 0.1667, 0.6667, 0.1558], ["Ga", 0.3333, 1.0, 0.1558], ["Ga", 0.1667, 0.1667, 0.1558], ["Ga", 0.3333, 0.5, 0.1558], ["Ga", 0.5, 0.8333, 0.1558], ["Ga", 0.5, 0.3333, 0.1558], ["Ga", 0.6667, 0.6667, 0.1558], ["Ga", 0.8333, 1.0, 0.1558], ["Ga", 0.6667, 0.1667, 0.1558], ["Ga", 0.8333, 0.5, 0.1558], ["Ga", 0.0, 0.8333, 0.1558], ["Ga", 1.0, 0.3333, 0.1558], ["N", 0.0, 0.5, 0.1686], ["N", 0.1667, 0.8333, 0.1686], ["N", 0.0, 0.0, 0.1686], ["N", 0.1667, 0.3333, 0.1686], ["N", 0.3333, 0.6667, 0.1686], ["N", 0.3333, 0.1667, 0.1686], ["N", 0.5, 0.5, 0.1686], ["N", 0.6667, 0.8333, 0.1686], ["N", 0.5, 0.0, 0.1686], ["N", 0.6667, 0.3333, 0.1686], ["N", 0.8333, 0.6667, 0.1686], ["N", 0.8333, 0.1667, 0.1686], ["Ga", 0.0, 0.5, 0.2077], ["Ga", 0.1667, 0.8333, 0.2077], ["Ga", 0.0, 0.0, 0.2077], ["Ga", 0.1667, 0.3333, 0.2077], ["Ga", 0.3333, 0.6667, 0.2077], ["Ga", 0.3333, 0.1667, 0.2077], ["Ga", 0.5, 0.5, 0.2077], ["Ga", 0.6667, 0.8333, 0.2077], ["Ga", 0.5, 0.0, 0.2077], ["Ga", 0.6667, 0.3333, 0.2077], ["Ga", 0.8333, 0.6667, 0.2077], ["Ga", 0.8333, 0.1667, 0.2077], ["N", 0.1667, 0.6667, 0.2205], ["N", 0.3333, 1.0, 0.2205], ["N", 0.1667, 0.1667, 0.2205], ["N", 0.3333, 0.5, 0.2205], ["N", 0.5, 0.8333, 0.2205], ["N", 0.5, 0.3333, 0.2205], ["N", 0.6667, 0.6667, 0.2205], ["N", 0.8333, 1.0, 0.2205], ["N", 0.6667, 0.1667, 0.2205], ["N", 0.8333, 0.5, 0.2205], ["N", 0.0, 0.8333, 0.2205], ["N", 1.0, 0.3333, 0.2205], ["H", 0.3333, 1.0, 0.2409], ["H", 0.1667, 0.1667, 0.2409], ["H", 0.3333, 0.5, 0.2409], ["H", 0.5, 0.8333, 0.2409], ["H", 0.6667, 0.6667, 0.2409], ["H", 0.6667, 0.1667, 0.2409], ["H", 0.8333, 0.5, 0.2409], ["H", 0.0, 0.8333, 0.2409], ["H", 1.0, 0.3333, 0.2409], ["O", 0.6685, 0.9399, 0.7024], ["Nb", 0.9433, 0.5129, 0.8418], ["O", 0.4506, 0.5725, 0.6509], ["O", 0.4553, 0.7505, 0.8486], ["O", 0.0147, 0.8888, 0.754], ["O", 0.8431, 0.5451, 0.919], ["O", 0.0531, 0.8514, 0.9198], ["O", 0.8307, 0.0688, 0.648], ["O", 0.7185, 0.1339, 0.7571], ["O", 0.0646, 0.3514, 0.9185], ["O", 0.7787, 0.1086, 0.8083], ["Nb", 0.3895, 0.9668, 0.7649], ["O", 0.1406, 0.8017, 0.5977], ["O", 0.016, 0.0268, 0.9626], ["O", 0.0334, 0.7319, 0.6509], ["Nb", 0.4105, 0.3993, 0.6658], ["O", 0.0931, 0.4875, 0.849], ["O", 0.0813, 0.889, 0.7017], ["O", 0.5147, 0.0574, 0.792], ["Nb", 0.6223, 0.7583, 0.8486], ["O", 0.8082, 0.655, 0.7766], ["O", 0.4776, 0.895, 0.745], ["O", 0.8037, 0.7852, 0.6586], ["Nb", 0.6761, 0.5016, 0.9463], ["O", 0.0207, 0.8979, 0.8097], ["O", 0.3149, 0.1631, 0.598], ["Nb", 0.5033, 0.6764, 0.6172], ["Nb", 0.778, 0.1246, 0.8459], ["O", 0.5875, 0.4673, 0.9098], ["O", 0.1571, 0.6437, 0.9229], ["Nb", 0.6679, 0.0256, 0.6191], ["O", 0.6695, 0.8148, 0.7581], ["Nb", 0.6588, 0.9935, 0.9427], ["Nb", 0.9969, 0.1602, 0.9393], ["O", 0.6538, 0.3317, 0.5961], ["Nb", 0.0135, 0.6764, 0.9087], ["O", 0.249, 0.2836, 0.6489], ["O", 0.1362, 0.1409, 0.9197], ["O", 0.4453, 0.8251, 0.926], ["Nb", 0.4176, 0.7421, 0.8897], ["O", 0.2828, 0.6255, 0.9638], ["Nb", 0.0162, 0.7838, 0.7866], ["O", 0.6655, 0.3513, 0.9636], ["Nb", 0.0036, 0.8674, 0.6673], ["O", 0.0143, 0.6572, 0.8719], ["O", 0.194, 0.2889, 0.8677], ["Nb", 0.6569, 0.4464, 0.7689], ["O", 0.6582, 0.8521, 0.9621], ["O", 0.0156, 0.0174, 0.5968], ["O", 0.8501, 0.6578, 0.5976], ["Al", 0.6738, 0.7025, 0.7815], ["O", 0.3578, 0.6699, 0.599], ["O", 0.5792, 0.3714, 0.7351], ["O", 0.3677, 0.885, 0.879], ["O", 0.5844, 0.3075, 0.7942], ["Nb", 0.714, 0.2263, 0.7903], ["Nb", 0.5971, 0.4303, 0.8744], ["O", 0.7636, 0.9516, 0.8543], ["O", 0.6108, 0.0938, 0.9112], ["Nb", 0.6774, 0.3367, 0.6322], ["O", 0.99, 0.4863, 0.9641], ["O", 0.7658, 0.4569, 0.8635], ["O", 0.543, 0.0235, 0.9651], ["O", 0.9274, 0.9826, 0.6906], ["O", 0.1645, 0.3069, 0.5979], ["O", 0.0135, 0.514, 0.5968], ["Nb", 0.4794, 0.0739, 0.8873], ["O", 0.8337, 0.05, 0.9201], ["O", 0.3789, 0.0984, 0.7434], ["O", 0.579, 0.5637, 0.8548], ["Nb", 0.3938, 0.252, 0.7195], ["O", 0.9182, 0.2464, 0.8692], ["O", 0.588, 0.8511, 0.6442], ["O", 0.21, 0.8347, 0.778], ["O", 0.5908, 0.76, 0.8902], ["Al", 0.1215, 0.4759, 0.9476], ["O", 0.1076, 0.0172, 0.6463], ["O", 0.8525, 0.4694, 0.6389], ["O", 0.6702, 0.7575, 0.8135], ["Nb", 0.116, 0.378, 0.8789], ["O", 0.8894, 0.0415, 0.7377], ["Nb", 0.1989, 0.0306, 0.9374], ["O", 0.5643, 0.395, 0.6501], ["O", 0.6082, 0.0986, 0.8563], ["O", 0.126, 0.3267, 0.9641], ["O", 0.3397, 0.0569, 0.9141], ["O", 0.8089, 0.3953, 0.7708], ["Nb", 0.6906, 0.9685, 0.7401], ["O", 0.3956, 0.4175, 0.7028], ["O", 0.6458, 0.1582, 0.6414], ["O", 0.5477, 0.5278, 0.7764], ["Nb", 0.1662, 0.1582, 0.6154], ["O", 0.8101, 0.1388, 0.5964], ["O", 0.4077, 0.204, 0.6867], ["Nb", 0.9928, 0.6499, 0.615], ["O", 0.5264, 0.5028, 0.9633], ["O", 0.8202, 0.3329, 0.8248], ["Al", 0.2908, 0.7658, 0.9454], ["O", 0.8289, 0.143, 0.9636], ["O", 0.6567, 0.84, 0.5979], ["Nb", 0.7528, 0.9213, 0.6699], ["O", 0.3061, 0.1447, 0.9647], ["O", 0.2207, 0.8598, 0.9616], ["O", 0.4769, 0.2369, 0.8721], ["O", 0.9836, 0.6276, 0.8131], ["O", 0.5195, 0.9943, 0.5974], ["O", 0.8143, 0.6576, 0.9639], ["Nb", 0.0293, 0.0015, 0.7255], ["O", 0.1932, 0.1723, 0.7271], ["O", 0.2902, 0.556, 0.8898], ["O", 0.5238, 0.547, 0.5975]]}, "definitions": "The barrier for holes is the channel's valence edge less the insulator's, and that for electrons is the insulator's conduction edge less the channel's. By our own rule, the glass's valence edge passes over one filled level for every 20 anions, which in oxides usually puts it 0.2 to 0.7 eV under the highest, and with nitrogen can put it further. Its conduction edge passes over up to as many empty levels that are spread over fewer than ten atoms.", "run_times": ["r²SCAN and HSE06 on the channel's crystal (4 atoms): 11 s on 16 vCPUs (Intel Xeon).", "melt, quench and vibrations of the glass with PET-MAD, 6 runs (102 atoms): 1,402 to 2,180 s each on 4 vCPUs (AMD EPYC).", "r²SCAN relaxation of the glass in the DFT code, 6 runs (102 atoms): 174 to 1,583 s each on 16 vCPUs (AMD EPYC, Intel Xeon).", "levels of the glass in the DFT code, once with HSE06 and twice with dielectric-dependent PBE0, 6 runs (102 atoms): 289 to 652 s each on 16 vCPUs (AMD EPYC, Intel Xeon).", "melt and quench of the insulator on the channel with PET-MAD, 10 runs (279 atoms): 1,308 to 8,307 s each on 16 vCPUs (AMD EPYC).", "r²SCAN relaxation of the stack in the DFT code, 10 runs (369 atoms): 418 to 796 s each on 16 vCPUs (AMD EPYC, Intel Xeon)."]}